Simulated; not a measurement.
{"formula": "BaFeNpO5", "space_group": "C2/c", "property": "orbital make-up of the electronic states", "method": {"name": "r²SCAN+U (U = 2.5 eV on Fe and 1 eV on Np), with Löwdin's projections of the states", "program": "dft", "known_error": "We haven't tested it with a U on an f shell, and without a U another choice of orbitals often changes a share by 10 to 60% of itself, and typically moves a centre by 0.1 eV, or by 0.3 for an early metal's d and 0.7 for a metal's p."}, "notes": ["The DFT code projects the states on free atoms' orbitals, made orthogonal by Löwdin's method, and our own script averages over energy, so counts and shares are approximate.", "A shell's centre is the mean energy of the middle 80% of its filled states, over all its element's atoms, and its marks are the means around their 10% and 90% points. Its count includes its share of the bonds, so a formally empty shell has one too.", "What a shell has below the lowest energy that is counted, as in the 2s bands of N, O and F, is left out, so its count can be short.", "Energies are from the valence-band top, and states are counted down to −12 eV, or −17 for Ba 5p. A shell may have gaps between its marks, so its centre is a mean and needn't be a level. Weight in a distant band can pull a mark far out, and the centre too.", "The U lowers the filled states of the shell that it acts on and raises the empty ones, so these figures depend on its size.", "In reality the 5f states of Np are much changed by spin–orbit coupling and by correlation, which are left out, so their figures are only a rough guide.", "The shares of the highest filled and the lowest empty state are means over any states that are degenerate with them. Those within 0.3 eV can differ, since a flatter band nearby can outweigh that state.", "The rest of the states lies in shells that aren't named, such as most elements' outer s, or in no orbital, as between the atoms. Most metals' empty p shells aren't projected on, so their neighbours' counts and shares take in part of that weight.", "The empty d shell of Ba is projected on for the shares, and not for the counts.", "The d shells of Ba and Np are wide enough to take in part of the neighbours' states, so their weight in the filled states can be too high.", "These states are calculated without spin–orbit coupling, which would split Ba 5p.", "The remaining notes are on the crystal's structure and ground state.", "The ground state's moments on neptunium are the spins alone, without the orbital moments that spin–orbit coupling brings. The real moments on neptunium, and their order, may be quite different, or they may vanish.", "In our tests on oxides, the gap in r²SCAN with a U missed measured ones by 0.5 eV on average, and was about as often too wide as too narrow.", "r²SCAN+U can choose the wrong magnetic order, or give one to a crystal that really has none."], "caution": "The crystal's structure or ground state is in some doubt; see the notes after the results.", "values": {"filled_shells": {"Ba 5p": {"electrons_per_atom": 5.9, "centre_eV": -11.85, "lower_mark_eV": -12.0, "upper_mark_eV": -10.7}, "Fe 3d": {"electrons_per_atom": 6.1, "centre_eV": -3.72, "lower_mark_eV": -5.9, "upper_mark_eV": -0.6}, "Np 6d": {"electrons_per_atom": 1.7, "centre_eV": -4.65, "lower_mark_eV": -5.9, "upper_mark_eV": -3.1}, "Np 5f": {"electrons_per_atom": 3.5, "centre_eV": -2.77, "lower_mark_eV": -4.4, "upper_mark_eV": -1.7}, "O 2p": {"electrons_per_atom": 4.8, "centre_eV": -3.57, "lower_mark_eV": -5.4, "upper_mark_eV": -2.0}}, "shares_within_0.3_eV_of_the_valence_band_top_percent": {"Fe 3d": 78, "O 2p": 12, "Np 5f": 6, "Ba 5d": 1, "Np 6d": 1, "the rest": 2}, "shares_within_0.3_eV_of_the_conduction_band_bottom_percent": {"Np 5f": 84, "O 2p": 10, "Ba 5d": 1, "the rest": 4}, "shares_of_the_highest_filled_state_percent": {"Fe 3d": 72, "O 2p": 15, "Np 5f": 10, "the rest": 2}, "shares_of_the_lowest_empty_state_percent": {"Np 5f": 88, "O 2p": 5, "the rest": 6}, "other_spins_edge_below_the_valence_band_top_eV": 0.93, "other_spins_edge_above_the_conduction_band_bottom_eV": 0.48, "top_and_bottom_have_opposite_spins": true}, "structure": {"cell": {"a": 6.916, "b": 9.982, "c": 8, "beta": 111.1}, "sites": [["Ba", "4e", 0, 0.329, 0.25], ["Fe", "4e", 0, 0.6843, 0.25], ["Np", "4a", 0, 0, 0], ["O", "4e", 0, 0.0658, 0.25], ["O", "8f", 0.0801, 0.1932, 0.5897], ["O", "8f", 0.1946, 0.4479, 0.9171]], "relaxed_in": "r²SCAN+U (U = 2.5 eV on Fe and 1 eV on Np)", "starting_structure": "a calculated one from the Alexandria database"}, "ground_state": {"method": "r²SCAN+U", "program": "dft", "energy_above_hull_meV_per_atom": 127, "magnetic_order": "ferromagnetic"}, "notes_on_the_results": {"notes": ["The highest energy at which Ba 5p holds most of the states is −11.69 eV, and the next band begins 5.35 eV above that.", "The remaining notes are on the crystal's structure and ground state.", "The electrons with a U may settle in several states, and this is the lowest that a search found in this cell."]}, "run_times": {"this_property": ["r²SCAN+U single point with density of states, 2 runs (16 atoms, 144 k-points, 800-point k-mesh for the density of states, spin-polarised): 2.2 to 6.2 min each on 16 vCPUs (Intel Xeon).", "Of these, the runs added for the analysis of the shells (methods run: r²SCAN+U) used 98 vCPU-minutes.", "Of these, the runs added for the analysis of the band edges (methods run: r²SCAN+U) used 36 vCPU-minutes.", "A calculation may also rest on runs that weren't added for it."]}}